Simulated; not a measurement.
{"material": "amorphous Ca₀.₇Hf₀.₃O₁.₃ on GaN", "family": "amorphous insulators on GaN and silicon carbide", "design": {"channel": "GaN", "host": "Ca", "guest": "Hf", "share": 0.3, "nitrogen": 0}, "what": "one periodic stack of amorphous Ca₀.₇Hf₀.₃O₁.₃ and GaN(0001), with two interfaces", "formula": "Ca35Ga120Hf15H18N120O74", "method": "Quenched from the melt with the learned potential PET-MAD, and partly relaxed in r²SCAN with the channel's inner planes held. The barriers use this stack's line-up, HSE06 edges for the channel, and dielectric-dependent PBE0 edges for the vibrating glass. The channel is two mirrored halves, whose backs are capped with hydrogen and face each other across a gap.", "check_against_measurements": {"summary": "Barriers for holes were compared with 18 photoemission values from three groups, mostly of simple oxides on GaN. A change of insulator within one group's values was 0.63 eV off, against 1.03 eV for predicting no change, but among the metal oxides alone it was hardly better than predicting no change. Barriers for electrons failed the same check (1.6 eV off, no better than no change), and oxynitrides, the interface's own dipole and the other properties are unchecked.", "properties": {"barrier for holes": {"bar": "missed, with an error in a change of 0.63 eV, where 0.5 was allowed and predicting no change gives 1.03", "least_change_taken_as_resolved": "0.65 eV"}}, "failed": {"barrier for electrons": "an error in a change of 1.63 eV, against a bar of 0.50 and 1.60 for predicting no change"}}, "known_limit": "Against 12 measured cases on GaN and SiC, ten of this method's conduction edges were within about 0.8 eV, as often high as low. MgO's was about 3 eV too low, and that of an oxide of Al and Ti 1.5 eV too high. So a change in the barrier for electrons between insulators was no better than predicting none.", "caveats": ["By our own rule, a cell is partly crystallised if its cations' strongest Bragg peak is over half a perfect crystal's. Glassy ones have 0.15 to 0.4 of it, and some lie between.", "The hybrid's gaps of these glasses can miss those of real films by about 2 eV either way. Silica's is 9.9 eV against a measured 8.9 (Afanas'ev and Stesmans, 2000), and MgO's barriers on GaN are 2.3 eV for holes and 0.1 for electrons, against a measured 1.2 and 2.8 (Supardan and colleagues, 2019)."], "quench_ps": 13.8, "partly_crystallised": false, "strongest_bragg_peak_of_the_cations": 0.403, "barriers_ev": {"electrons": 2.382, "holes": 0.006}, "r2scan_gap_at_one_k_point_ev": 1.526, "largest_force_left_ev_angstrom": 0.334, "structure_from_learned_potential": {"lattice_angstrom": [[9.567, 5.524, 0.0], [-9.567, 5.524, 0.0], [0.0, 0.0, 48.71]], "sites_fractional": [["Ga", 0.9994, 0.5017, 0.5763], ["Ga", 0.1702, 0.8379, 0.575], ["Ga", 0.9984, 0.0002, 0.5682], ["Ga", 0.1664, 0.3334, 0.578], ["Ga", 0.3313, 0.6675, 0.5675], ["Ga", 0.3324, 0.1672, 0.5783], ["Ga", 0.5032, 0.5059, 0.5778], ["Ga", 0.6617, 0.8287, 0.578], ["Ga", 0.5055, 0.0036, 0.5789], ["Ga", 0.6587, 0.3328, 0.5757], ["Ga", 0.837, 0.6653, 0.5772], ["Ga", 0.8364, 0.1766, 0.576], ["N", 0.1645, 0.6681, 0.5616], ["N", 0.3396, 0.0041, 0.5637], ["N", 0.1663, 0.1674, 0.5627], ["N", 0.3329, 0.5001, 0.563], ["N", 0.5008, 0.8353, 0.5628], ["N", 0.492, 0.3358, 0.5627], ["N", 0.672, 0.6704, 0.5636], ["N", 0.8293, 0.001, 0.5642], ["N", 0.6667, 0.1675, 0.5629], ["N", 0.8317, 0.4986, 0.5628], ["N", 0.001, 0.8342, 0.5621], ["N", 0.0035, 0.3373, 0.5629], ["Ga", 0.1642, 0.6662, 0.5214], ["Ga", 0.3354, 0.0016, 0.5235], ["Ga", 0.1694, 0.1688, 0.5222], ["Ga", 0.3336, 0.4976, 0.5222], ["Ga", 0.5023, 0.8363, 0.5221], ["Ga", 0.4988, 0.3337, 0.5231], ["Ga", 0.6674, 0.6668, 0.5234], ["Ga", 0.8306, 0.0001, 0.5224], ["Ga", 0.6663, 0.1669, 0.523], ["Ga", 0.8326, 0.4993, 0.523], ["Ga", 0.9996, 0.8312, 0.5217], ["Ga", 0.0007, 0.3341, 0.523], ["N", 0.0, 0.5, 0.5096], ["N", 0.1667, 0.8333, 0.5096], ["N", 0.0, 0.0, 0.5096], ["N", 0.1667, 0.3333, 0.5096], ["N", 0.3333, 0.6667, 0.5096], ["N", 0.3333, 0.1667, 0.5096], ["N", 0.5, 0.5, 0.5096], ["N", 0.6667, 0.8333, 0.5096], ["N", 0.5, 0.0, 0.5096], ["N", 0.6667, 0.3333, 0.5096], ["N", 0.8333, 0.6667, 0.5096], ["N", 0.8333, 0.1667, 0.5096], ["Ga", 0.0, 0.5, 0.4694], ["Ga", 0.1667, 0.8333, 0.4694], ["Ga", 0.0, 0.0, 0.4694], ["Ga", 0.1667, 0.3333, 0.4694], ["Ga", 0.3333, 0.6667, 0.4694], ["Ga", 0.3333, 0.1667, 0.4694], ["Ga", 0.5, 0.5, 0.4694], ["Ga", 0.6667, 0.8333, 0.4694], ["Ga", 0.5, 0.0, 0.4694], ["Ga", 0.6667, 0.3333, 0.4694], ["Ga", 0.8333, 0.6667, 0.4694], ["Ga", 0.8333, 0.1667, 0.4694], ["N", 0.1667, 0.6667, 0.4562], ["N", 0.3333, 1.0, 0.4562], ["N", 0.1667, 0.1667, 0.4562], ["N", 0.3333, 0.5, 0.4562], ["N", 0.5, 0.8333, 0.4562], ["N", 0.5, 0.3333, 0.4562], ["N", 0.6667, 0.6667, 0.4562], ["N", 0.8333, 1.0, 0.4562], ["N", 0.6667, 0.1667, 0.4562], ["N", 0.8333, 0.5, 0.4562], ["N", 0.0, 0.8333, 0.4562], ["N", 1.0, 0.3333, 0.4562], ["Ga", 0.1667, 0.6667, 0.4161], ["Ga", 0.3333, 1.0, 0.4161], ["Ga", 0.1667, 0.1667, 0.4161], ["Ga", 0.3333, 0.5, 0.4161], ["Ga", 0.5, 0.8333, 0.4161], ["Ga", 0.5, 0.3333, 0.4161], ["Ga", 0.6667, 0.6667, 0.4161], ["Ga", 0.8333, 1.0, 0.4161], ["Ga", 0.6667, 0.1667, 0.4161], ["Ga", 0.8333, 0.5, 0.4161], ["Ga", 0.0, 0.8333, 0.4161], ["Ga", 1.0, 0.3333, 0.4161], ["N", 0.0, 0.5, 0.4029], ["N", 0.1667, 0.8333, 0.4029], ["N", 0.0, 0.0, 0.4029], ["N", 0.1667, 0.3333, 0.4029], ["N", 0.3333, 0.6667, 0.4029], ["N", 0.3333, 0.1667, 0.4029], ["N", 0.5, 0.5, 0.4029], ["N", 0.6667, 0.8333, 0.4029], ["N", 0.5, 0.0, 0.4029], ["N", 0.6667, 0.3333, 0.4029], ["N", 0.8333, 0.6667, 0.4029], ["N", 0.8333, 0.1667, 0.4029], ["Ga", 0.0, 0.5, 0.3627], ["Ga", 0.1667, 0.8333, 0.3627], ["Ga", 0.0, 0.0, 0.3627], ["Ga", 0.1667, 0.3333, 0.3627], ["Ga", 0.3333, 0.6667, 0.3627], ["Ga", 0.3333, 0.1667, 0.3627], ["Ga", 0.5, 0.5, 0.3627], ["Ga", 0.6667, 0.8333, 0.3627], ["Ga", 0.5, 0.0, 0.3627], ["Ga", 0.6667, 0.3333, 0.3627], ["Ga", 0.8333, 0.6667, 0.3627], ["Ga", 0.8333, 0.1667, 0.3627], ["N", 0.1667, 0.6667, 0.3496], ["N", 0.3333, 1.0, 0.3496], ["N", 0.1667, 0.1667, 0.3496], ["N", 0.3333, 0.5, 0.3496], ["N", 0.5, 0.8333, 0.3496], ["N", 0.5, 0.3333, 0.3496], ["N", 0.6667, 0.6667, 0.3496], ["N", 0.8333, 1.0, 0.3496], ["N", 0.6667, 0.1667, 0.3496], ["N", 0.8333, 0.5, 0.3496], ["N", 0.0, 0.8333, 0.3496], ["N", 1.0, 0.3333, 0.3496], ["H", 0.3333, 1.0, 0.3287], ["H", 0.1667, 0.1667, 0.3287], ["H", 0.3333, 0.5, 0.3287], ["H", 0.5, 0.8333, 0.3287], ["H", 0.6667, 0.6667, 0.3287], ["H", 0.6667, 0.1667, 0.3287], ["H", 0.8333, 0.5, 0.3287], ["H", 0.0, 0.8333, 0.3287], ["H", 1.0, 0.3333, 0.3287], ["Ga", 0.0034, 0.5063, 0.9963], ["Ga", 0.1585, 0.8297, 0.9993], ["Ga", 0.0036, 0.0024, 0.9977], ["Ga", 0.1628, 0.3312, 0.0059], ["Ga", 0.3349, 0.6744, 0.9983], ["Ga", 0.3394, 0.168, 0.0001], ["Ga", 0.4936, 0.4943, 0.9991], ["Ga", 0.6848, 0.8271, 0.9997], ["Ga", 0.5006, 0.001, 0.0096], ["Ga", 0.6687, 0.3361, 0.9978], ["Ga", 0.828, 0.6822, 0.0015], ["Ga", 0.8238, 0.1548, 0.9988], ["N", 0.1673, 0.6676, 0.013], ["N", 0.3291, 0.995, 0.0138], ["N", 0.1717, 0.1686, 0.0134], ["N", 0.3294, 0.5028, 0.012], ["N", 0.5118, 0.8358, 0.0119], ["N", 0.5036, 0.3347, 0.0134], ["N", 0.6522, 0.6544, 0.0157], ["N", 0.8377, 0.0001, 0.0137], ["N", 0.6679, 0.1714, 0.0139], ["N", 0.8356, 0.5089, 0.0103], ["N", 0.0006, 0.8393, 0.0143], ["N", 0.9924, 0.3301, 0.011], ["Ga", 0.1663, 0.6666, 0.0527], ["Ga", 0.3298, 0.9991, 0.0543], ["Ga", 0.1666, 0.1648, 0.0537], ["Ga", 0.3349, 0.5017, 0.0534], ["Ga", 0.5019, 0.8307, 0.0537], ["Ga", 0.5014, 0.3342, 0.053], ["Ga", 0.665, 0.6648, 0.0545], ["Ga", 0.8344, 0.9998, 0.0532], ["Ga", 0.6696, 0.1703, 0.0543], ["Ga", 0.8341, 0.5017, 0.0519], ["Ga", 0.0004, 0.8346, 0.0536], ["Ga", 0.9975, 0.3335, 0.053], ["N", 0.0, 0.5, 0.0665], ["N", 0.1667, 0.8333, 0.0665], ["N", 0.0, 0.0, 0.0665], ["N", 0.1667, 0.3333, 0.0665], ["N", 0.3333, 0.6667, 0.0665], ["N", 0.3333, 0.1667, 0.0665], ["N", 0.5, 0.5, 0.0665], ["N", 0.6667, 0.8333, 0.0665], ["N", 0.5, 0.0, 0.0665], ["N", 0.6667, 0.3333, 0.0665], ["N", 0.8333, 0.6667, 0.0665], ["N", 0.8333, 0.1667, 0.0665], ["Ga", 0.0, 0.5, 0.1066], ["Ga", 0.1667, 0.8333, 0.1066], ["Ga", 0.0, 0.0, 0.1066], ["Ga", 0.1667, 0.3333, 0.1066], ["Ga", 0.3333, 0.6667, 0.1066], ["Ga", 0.3333, 0.1667, 0.1066], ["Ga", 0.5, 0.5, 0.1066], ["Ga", 0.6667, 0.8333, 0.1066], ["Ga", 0.5, 0.0, 0.1066], ["Ga", 0.6667, 0.3333, 0.1066], ["Ga", 0.8333, 0.6667, 0.1066], ["Ga", 0.8333, 0.1667, 0.1066], ["N", 0.1667, 0.6667, 0.1198], ["N", 0.3333, 1.0, 0.1198], ["N", 0.1667, 0.1667, 0.1198], ["N", 0.3333, 0.5, 0.1198], ["N", 0.5, 0.8333, 0.1198], ["N", 0.5, 0.3333, 0.1198], ["N", 0.6667, 0.6667, 0.1198], ["N", 0.8333, 1.0, 0.1198], ["N", 0.6667, 0.1667, 0.1198], ["N", 0.8333, 0.5, 0.1198], ["N", 0.0, 0.8333, 0.1198], ["N", 1.0, 0.3333, 0.1198], ["Ga", 0.1667, 0.6667, 0.16], ["Ga", 0.3333, 1.0, 0.16], ["Ga", 0.1667, 0.1667, 0.16], ["Ga", 0.3333, 0.5, 0.16], ["Ga", 0.5, 0.8333, 0.16], ["Ga", 0.5, 0.3333, 0.16], ["Ga", 0.6667, 0.6667, 0.16], ["Ga", 0.8333, 1.0, 0.16], ["Ga", 0.6667, 0.1667, 0.16], ["Ga", 0.8333, 0.5, 0.16], ["Ga", 0.0, 0.8333, 0.16], ["Ga", 1.0, 0.3333, 0.16], ["N", 0.0, 0.5, 0.1731], ["N", 0.1667, 0.8333, 0.1731], ["N", 0.0, 0.0, 0.1731], ["N", 0.1667, 0.3333, 0.1731], ["N", 0.3333, 0.6667, 0.1731], ["N", 0.3333, 0.1667, 0.1731], ["N", 0.5, 0.5, 0.1731], ["N", 0.6667, 0.8333, 0.1731], ["N", 0.5, 0.0, 0.1731], ["N", 0.6667, 0.3333, 0.1731], ["N", 0.8333, 0.6667, 0.1731], ["N", 0.8333, 0.1667, 0.1731], ["Ga", 0.0, 0.5, 0.2133], ["Ga", 0.1667, 0.8333, 0.2133], ["Ga", 0.0, 0.0, 0.2133], ["Ga", 0.1667, 0.3333, 0.2133], ["Ga", 0.3333, 0.6667, 0.2133], ["Ga", 0.3333, 0.1667, 0.2133], ["Ga", 0.5, 0.5, 0.2133], ["Ga", 0.6667, 0.8333, 0.2133], ["Ga", 0.5, 0.0, 0.2133], ["Ga", 0.6667, 0.3333, 0.2133], ["Ga", 0.8333, 0.6667, 0.2133], ["Ga", 0.8333, 0.1667, 0.2133], ["N", 0.1667, 0.6667, 0.2264], ["N", 0.3333, 1.0, 0.2264], ["N", 0.1667, 0.1667, 0.2264], ["N", 0.3333, 0.5, 0.2264], ["N", 0.5, 0.8333, 0.2264], ["N", 0.5, 0.3333, 0.2264], ["N", 0.6667, 0.6667, 0.2264], ["N", 0.8333, 1.0, 0.2264], ["N", 0.6667, 0.1667, 0.2264], ["N", 0.8333, 0.5, 0.2264], ["N", 0.0, 0.8333, 0.2264], ["N", 1.0, 0.3333, 0.2264], ["H", 0.3333, 1.0, 0.2474], ["H", 0.1667, 0.1667, 0.2474], ["H", 0.3333, 0.5, 0.2474], ["H", 0.5, 0.8333, 0.2474], ["H", 0.6667, 0.6667, 0.2474], ["H", 0.6667, 0.1667, 0.2474], ["H", 0.8333, 0.5, 0.2474], ["H", 0.0, 0.8333, 0.2474], ["H", 1.0, 0.3333, 0.2474], ["O", 0.0606, 0.229, 0.6813], ["Hf", 0.8629, 0.5475, 0.6946], ["O", 0.144, 0.5732, 0.795], ["Ca", 0.1165, 0.1312, 0.6403], ["O", 0.3675, 0.8824, 0.8018], ["O", 0.8038, 0.812, 0.844], ["Hf", 0.7186, 0.0236, 0.6356], ["Ca", 0.5308, 0.9554, 0.9463], ["O", 0.8652, 0.978, 0.6481], ["Ca", 0.7519, 0.7322, 0.6421], ["Hf", 0.2204, 0.4068, 0.6994], ["O", 0.2968, 0.2388, 0.7851], ["Ca", 0.8606, 0.6814, 0.9355], ["Ca", 0.5093, 0.7738, 0.7208], ["O", 0.4757, 0.4776, 0.9613], ["Hf", 0.169, 0.8646, 0.6965], ["O", 0.3253, 0.7546, 0.7491], ["Ca", 0.9891, 0.8002, 0.8717], ["Hf", 0.4265, 0.5601, 0.851], ["Ca", 0.3375, 0.2126, 0.867], ["O", 0.526, 0.9935, 0.6165], ["O", 0.7337, 0.5878, 0.7207], ["O", 0.5815, 0.6742, 0.6752], ["Ca", 0.6715, 0.7103, 0.8018], ["O", 0.0279, 0.6878, 0.7175], ["Ca", 0.9025, 0.7745, 0.7453], ["O", 0.7703, 0.1001, 0.9633], ["O", 0.0921, 0.9619, 0.7244], ["O", 0.5101, 0.5376, 0.6145], ["Hf", 0.177, 0.7009, 0.9358], ["O", 0.3049, 0.1469, 0.6155], ["Ca", 0.7233, 0.45, 0.8746], ["O", 0.0269, 0.5143, 0.9591], ["Ca", 0.945, 0.9705, 0.6907], ["O", 0.2067, 0.7792, 0.6632], ["O", 0.2192, 0.2752, 0.7332], ["O", 0.6696, 0.4458, 0.6714], ["O", 0.5038, 0.335, 0.7289], ["O", 0.6252, 0.9834, 0.8711], ["O", 0.4179, 0.5345, 0.7222], ["O", 0.8796, 0.5657, 0.7692], ["O", 0.1764, 0.0146, 0.6706], ["O", 0.9227, 0.1664, 0.7587], ["O", 0.0295, 0.0507, 0.9616], ["O", 0.2257, 0.4524, 0.8524], ["Hf", 0.6953, 0.4266, 0.7525], ["Ca", 0.8304, 0.2449, 0.7908], ["Ca", 0.9687, 0.9917, 0.8224], ["O", 0.7873, 0.3688, 0.7197], ["Hf", 0.521, 0.347, 0.9396], ["O", 0.1193, 0.819, 0.9629], ["Ca", 0.5619, 0.9644, 0.8281], ["O", 0.377, 0.3537, 0.6782], ["Ca", 0.4305, 0.6473, 0.6405], ["O", 0.9397, 0.1988, 0.8259], ["O", 0.6422, 0.8294, 0.6156], ["O", 0.3341, 0.9005, 0.9233], ["O", 0.2111, 0.792, 0.8543], ["O", 0.9335, 0.734, 0.6701], ["O", 0.1481, 0.0184, 0.8528], ["O", 0.0981, 0.8877, 0.8013], ["Ca", 0.2972, 0.1672, 0.7065], ["Ca", 0.7075, 0.8411, 0.8822], ["O", 0.8959, 0.8681, 0.911], ["O", 0.6673, 0.0341, 0.7894], ["Ca", 0.5001, 0.301, 0.8082], ["O", 0.9504, 0.4971, 0.6642], ["O", 0.3341, 0.5056, 0.7831], ["O", 0.3643, 0.0001, 0.7088], ["O", 0.2542, 0.5277, 0.6672], ["Ca", 0.0685, 0.5505, 0.8742], ["Hf", 0.0317, 0.6794, 0.6383], ["Ca", 0.7674, 0.3363, 0.6401], ["O", 0.6329, 0.2604, 0.7764], ["Ca", 0.3339, 0.9823, 0.638], ["O", 0.6725, 0.3239, 0.9601], ["O", 0.2478, 0.6208, 0.9083], ["O", 0.0305, 0.6864, 0.9094], ["Hf", 0.3603, 0.7021, 0.7859], ["O", 0.8607, 0.8947, 0.7803], ["O", 0.8561, 0.3619, 0.8896], ["Ca", 0.47, 0.3496, 0.6358], ["O", 0.8988, 0.1365, 0.9127], ["O", 0.011, 0.515, 0.6137], ["Hf", 0.3859, 0.4007, 0.7578], ["O", 0.3908, 0.2293, 0.9106], ["O", 0.8743, 0.6777, 0.6141], ["Ca", 0.0927, 0.0931, 0.7614], ["O", 0.7904, 0.7837, 0.9723], ["Ca", 0.9984, 0.6519, 0.8091], ["Ca", 0.8474, 0.1773, 0.8703], ["Hf", 0.7485, 0.9662, 0.7587], ["O", 0.8398, 0.192, 0.6142], ["O", 0.4997, 0.4273, 0.8469], ["O", 0.6658, 0.5001, 0.9163], ["Hf", 0.5534, 0.5065, 0.6964], ["O", 0.374, 0.1698, 0.9642], ["O", 0.5844, 0.4905, 0.7772], ["O", 0.6976, 0.1306, 0.6664], ["Ca", 0.0641, 0.3885, 0.6438], ["O", 0.4921, 0.6616, 0.8847], ["O", 0.0866, 0.4367, 0.7196], ["Hf", 0.853, 0.9847, 0.9376], ["O", 0.1708, 0.8238, 0.6118], ["O", 0.6382, 0.0287, 0.7309], ["O", 0.5638, 0.775, 0.7675], ["Ca", 0.4462, 0.6269, 0.9299], ["O", 0.6199, 0.319, 0.6116], ["O", 0.4824, 0.7142, 0.8235], ["O", 0.7893, 0.8901, 0.724], ["O", 0.3544, 0.7209, 0.9621], ["O", 0.4354, 0.1194, 0.8372], ["O", 0.1692, 0.3214, 0.6146], ["Ca", 0.0913, 0.5845, 0.7488], ["Ca", 0.3916, 0.8303, 0.8839], ["Ca", 0.8664, 0.3132, 0.9336], ["O", 0.64, 0.8527, 0.931], ["Ca", 0.5918, 0.1598, 0.7032], ["O", 0.9056, 0.5855, 0.8498], ["Ca", 0.2156, 0.0243, 0.9351], ["Ca", 0.8969, 0.2323, 0.7155], ["Hf", 0.2527, 0.9436, 0.828], ["Ca", 0.147, 0.375, 0.8107], ["Ca", 0.4773, 0.0128, 0.7622]]}, "structure_after_r2scan": {"lattice_angstrom": [[9.567, 5.524, 0.0], [-9.567, 5.524, 0.0], [0.0, 0.0, 48.71]], "sites_fractional": [["Ga", 0.0003, 0.5004, 0.5761], ["Ga", 0.169, 0.8361, 0.5756], ["Ga", 0.9982, 0.9992, 0.5688], ["Ga", 0.1651, 0.3309, 0.5779], ["Ga", 0.3306, 0.6661, 0.5681], ["Ga", 0.3324, 0.1648, 0.5787], ["Ga", 0.5006, 0.5025, 0.5775], ["Ga", 0.6602, 0.8261, 0.578], ["Ga", 0.5043, 0.0022, 0.5791], ["Ga", 0.6604, 0.3336, 0.576], ["Ga", 0.8362, 0.6631, 0.577], ["Ga", 0.835, 0.1749, 0.5766], ["N", 0.1649, 0.668, 0.5615], ["N", 0.3384, 0.0018, 0.5637], ["N", 0.1668, 0.1655, 0.5626], ["N", 0.3308, 0.4983, 0.5627], ["N", 0.5002, 0.834, 0.5629], ["N", 0.4922, 0.3334, 0.5627], ["N", 0.6706, 0.668, 0.5635], ["N", 0.8286, 0.9996, 0.5644], ["N", 0.6662, 0.167, 0.5631], ["N", 0.833, 0.4979, 0.5626], ["N", 0.0003, 0.833, 0.5621], ["N", 0.0018, 0.3346, 0.5628], ["Ga", 0.1644, 0.6665, 0.5217], ["Ga", 0.3353, 0.0015, 0.5238], ["Ga", 0.1694, 0.1686, 0.5225], ["Ga", 0.3333, 0.4975, 0.5225], ["Ga", 0.502, 0.8362, 0.5225], ["Ga", 0.4987, 0.3331, 0.5234], ["Ga", 0.6673, 0.6665, 0.5236], ["Ga", 0.8307, 0.0002, 0.5228], ["Ga", 0.6661, 0.167, 0.5234], ["Ga", 0.8327, 0.4992, 0.5231], ["Ga", 0.9997, 0.8313, 0.5221], ["Ga", 0.0004, 0.3337, 0.5232], ["N", 0.0, 0.5, 0.5096], ["N", 0.1667, 0.8333, 0.5096], ["N", 0.0, 0.0, 0.5096], ["N", 0.1667, 0.3333, 0.5096], ["N", 0.3333, 0.6667, 0.5096], ["N", 0.3333, 0.1667, 0.5096], ["N", 0.5, 0.5, 0.5096], ["N", 0.6667, 0.8333, 0.5096], ["N", 0.5, 0.0, 0.5096], ["N", 0.6667, 0.3333, 0.5096], ["N", 0.8333, 0.6667, 0.5096], ["N", 0.8333, 0.1667, 0.5096], ["Ga", 0.0, 0.5, 0.4694], ["Ga", 0.1667, 0.8333, 0.4694], ["Ga", 0.0, 0.0, 0.4694], ["Ga", 0.1667, 0.3333, 0.4694], ["Ga", 0.3333, 0.6667, 0.4694], ["Ga", 0.3333, 0.1667, 0.4694], ["Ga", 0.5, 0.5, 0.4694], ["Ga", 0.6667, 0.8333, 0.4694], ["Ga", 0.5, 0.0, 0.4694], ["Ga", 0.6667, 0.3333, 0.4694], ["Ga", 0.8333, 0.6667, 0.4694], ["Ga", 0.8333, 0.1667, 0.4694], ["N", 0.1667, 0.6667, 0.4562], ["N", 0.3333, 1.0, 0.4562], ["N", 0.1667, 0.1667, 0.4562], ["N", 0.3333, 0.5, 0.4562], ["N", 0.5, 0.8333, 0.4562], ["N", 0.5, 0.3333, 0.4562], ["N", 0.6667, 0.6667, 0.4562], ["N", 0.8333, 1.0, 0.4562], ["N", 0.6667, 0.1667, 0.4562], ["N", 0.8333, 0.5, 0.4562], ["N", 0.0, 0.8333, 0.4562], ["N", 1.0, 0.3333, 0.4562], ["Ga", 0.1667, 0.6667, 0.4161], ["Ga", 0.3333, 1.0, 0.4161], ["Ga", 0.1667, 0.1667, 0.4161], ["Ga", 0.3333, 0.5, 0.4161], ["Ga", 0.5, 0.8333, 0.4161], ["Ga", 0.5, 0.3333, 0.4161], ["Ga", 0.6667, 0.6667, 0.4161], ["Ga", 0.8333, 1.0, 0.4161], ["Ga", 0.6667, 0.1667, 0.4161], ["Ga", 0.8333, 0.5, 0.4161], ["Ga", 0.0, 0.8333, 0.4161], ["Ga", 1.0, 0.3333, 0.4161], ["N", 0.0, 0.5, 0.4029], ["N", 0.1667, 0.8333, 0.4029], ["N", 0.0, 0.0, 0.4029], ["N", 0.1667, 0.3333, 0.4029], ["N", 0.3333, 0.6667, 0.4029], ["N", 0.3333, 0.1667, 0.4029], ["N", 0.5, 0.5, 0.4029], ["N", 0.6667, 0.8333, 0.4029], ["N", 0.5, 0.0, 0.4029], ["N", 0.6667, 0.3333, 0.4029], ["N", 0.8333, 0.6667, 0.4029], ["N", 0.8333, 0.1667, 0.4029], ["Ga", 0.0, 0.5, 0.3627], ["Ga", 0.1667, 0.8333, 0.3627], ["Ga", 0.0, 0.0, 0.3627], ["Ga", 0.1667, 0.3333, 0.3627], ["Ga", 0.3333, 0.6667, 0.3627], ["Ga", 0.3333, 0.1667, 0.3627], ["Ga", 0.5, 0.5, 0.3627], ["Ga", 0.6667, 0.8333, 0.3627], ["Ga", 0.5, 0.0, 0.3627], ["Ga", 0.6667, 0.3333, 0.3627], ["Ga", 0.8333, 0.6667, 0.3627], ["Ga", 0.8333, 0.1667, 0.3627], ["N", 0.1667, 0.6667, 0.3496], ["N", 0.3333, 1.0, 0.3496], ["N", 0.1667, 0.1667, 0.3496], ["N", 0.3333, 0.5, 0.3496], ["N", 0.5, 0.8333, 0.3496], ["N", 0.5, 0.3333, 0.3496], ["N", 0.6667, 0.6667, 0.3496], ["N", 0.8333, 1.0, 0.3496], ["N", 0.6667, 0.1667, 0.3496], ["N", 0.8333, 0.5, 0.3496], ["N", 0.0, 0.8333, 0.3496], ["N", 1.0, 0.3333, 0.3496], ["H", 0.3333, 1.0, 0.3287], ["H", 0.1667, 0.1667, 0.3287], ["H", 0.3333, 0.5, 0.3287], ["H", 0.5, 0.8333, 0.3287], ["H", 0.6667, 0.6667, 0.3287], ["H", 0.6667, 0.1667, 0.3287], ["H", 0.8333, 0.5, 0.3287], ["H", 0.0, 0.8333, 0.3287], ["H", 1.0, 0.3333, 0.3287], ["Ga", 0.0037, 0.5056, 0.9968], ["Ga", 0.1594, 0.8289, 0.9996], ["Ga", 0.0048, 0.0017, 0.9981], ["Ga", 0.1637, 0.3301, 0.0056], ["Ga", 0.3332, 0.6704, 0.9989], ["Ga", 0.3406, 0.1668, 0.0001], ["Ga", 0.494, 0.4931, 0.9995], ["Ga", 0.6831, 0.8257, 0.9988], ["Ga", 0.5008, 0.9989, 0.0076], ["Ga", 0.6683, 0.3344, 0.9971], ["Ga", 0.8295, 0.6821, 0.0016], ["Ga", 0.8261, 0.1566, 0.9988], ["N", 0.1669, 0.6665, 0.0134], ["N", 0.3306, 0.9941, 0.0138], ["N", 0.1733, 0.1682, 0.0135], ["N", 0.3301, 0.5006, 0.0127], ["N", 0.5106, 0.8336, 0.0118], ["N", 0.5046, 0.3339, 0.0134], ["N", 0.6532, 0.6549, 0.0155], ["N", 0.8369, 0.9988, 0.0133], ["N", 0.6675, 0.1698, 0.0134], ["N", 0.835, 0.5075, 0.0104], ["N", 0.0017, 0.8389, 0.0146], ["N", 0.9942, 0.3302, 0.0116], ["Ga", 0.1661, 0.6666, 0.0528], ["Ga", 0.3306, 0.9988, 0.0539], ["Ga", 0.1671, 0.165, 0.0536], ["Ga", 0.3346, 0.5014, 0.0533], ["Ga", 0.5021, 0.8311, 0.0532], ["Ga", 0.5016, 0.3341, 0.0529], ["Ga", 0.6648, 0.665, 0.0542], ["Ga", 0.834, 0.9995, 0.0528], ["Ga", 0.6687, 0.1697, 0.0537], ["Ga", 0.8336, 0.5015, 0.0517], ["Ga", 0.0004, 0.8345, 0.0536], ["Ga", 0.9978, 0.3334, 0.0529], ["N", 0.0, 0.5, 0.0665], ["N", 0.1667, 0.8333, 0.0665], ["N", 0.0, 0.0, 0.0665], ["N", 0.1667, 0.3333, 0.0665], ["N", 0.3333, 0.6667, 0.0665], ["N", 0.3333, 0.1667, 0.0665], ["N", 0.5, 0.5, 0.0665], ["N", 0.6667, 0.8333, 0.0665], ["N", 0.5, 0.0, 0.0665], ["N", 0.6667, 0.3333, 0.0665], ["N", 0.8333, 0.6667, 0.0665], ["N", 0.8333, 0.1667, 0.0665], ["Ga", 0.0, 0.5, 0.1066], ["Ga", 0.1667, 0.8333, 0.1066], ["Ga", 0.0, 0.0, 0.1066], ["Ga", 0.1667, 0.3333, 0.1066], ["Ga", 0.3333, 0.6667, 0.1066], ["Ga", 0.3333, 0.1667, 0.1066], ["Ga", 0.5, 0.5, 0.1066], ["Ga", 0.6667, 0.8333, 0.1066], ["Ga", 0.5, 0.0, 0.1066], ["Ga", 0.6667, 0.3333, 0.1066], ["Ga", 0.8333, 0.6667, 0.1066], ["Ga", 0.8333, 0.1667, 0.1066], ["N", 0.1667, 0.6667, 0.1198], ["N", 0.3333, 1.0, 0.1198], ["N", 0.1667, 0.1667, 0.1198], ["N", 0.3333, 0.5, 0.1198], ["N", 0.5, 0.8333, 0.1198], ["N", 0.5, 0.3333, 0.1198], ["N", 0.6667, 0.6667, 0.1198], ["N", 0.8333, 1.0, 0.1198], ["N", 0.6667, 0.1667, 0.1198], ["N", 0.8333, 0.5, 0.1198], ["N", 0.0, 0.8333, 0.1198], ["N", 1.0, 0.3333, 0.1198], ["Ga", 0.1667, 0.6667, 0.16], ["Ga", 0.3333, 1.0, 0.16], ["Ga", 0.1667, 0.1667, 0.16], ["Ga", 0.3333, 0.5, 0.16], ["Ga", 0.5, 0.8333, 0.16], ["Ga", 0.5, 0.3333, 0.16], ["Ga", 0.6667, 0.6667, 0.16], ["Ga", 0.8333, 1.0, 0.16], ["Ga", 0.6667, 0.1667, 0.16], ["Ga", 0.8333, 0.5, 0.16], ["Ga", 0.0, 0.8333, 0.16], ["Ga", 1.0, 0.3333, 0.16], ["N", 0.0, 0.5, 0.1731], ["N", 0.1667, 0.8333, 0.1731], ["N", 0.0, 0.0, 0.1731], ["N", 0.1667, 0.3333, 0.1731], ["N", 0.3333, 0.6667, 0.1731], ["N", 0.3333, 0.1667, 0.1731], ["N", 0.5, 0.5, 0.1731], ["N", 0.6667, 0.8333, 0.1731], ["N", 0.5, 0.0, 0.1731], ["N", 0.6667, 0.3333, 0.1731], ["N", 0.8333, 0.6667, 0.1731], ["N", 0.8333, 0.1667, 0.1731], ["Ga", 0.0, 0.5, 0.2133], ["Ga", 0.1667, 0.8333, 0.2133], ["Ga", 0.0, 0.0, 0.2133], ["Ga", 0.1667, 0.3333, 0.2133], ["Ga", 0.3333, 0.6667, 0.2133], ["Ga", 0.3333, 0.1667, 0.2133], ["Ga", 0.5, 0.5, 0.2133], ["Ga", 0.6667, 0.8333, 0.2133], ["Ga", 0.5, 0.0, 0.2133], ["Ga", 0.6667, 0.3333, 0.2133], ["Ga", 0.8333, 0.6667, 0.2133], ["Ga", 0.8333, 0.1667, 0.2133], ["N", 0.1667, 0.6667, 0.2264], ["N", 0.3333, 1.0, 0.2264], ["N", 0.1667, 0.1667, 0.2264], ["N", 0.3333, 0.5, 0.2264], ["N", 0.5, 0.8333, 0.2264], ["N", 0.5, 0.3333, 0.2264], ["N", 0.6667, 0.6667, 0.2264], ["N", 0.8333, 1.0, 0.2264], ["N", 0.6667, 0.1667, 0.2264], ["N", 0.8333, 0.5, 0.2264], ["N", 0.0, 0.8333, 0.2264], ["N", 1.0, 0.3333, 0.2264], ["H", 0.3333, 1.0, 0.2474], ["H", 0.1667, 0.1667, 0.2474], ["H", 0.3333, 0.5, 0.2474], ["H", 0.5, 0.8333, 0.2474], ["H", 0.6667, 0.6667, 0.2474], ["H", 0.6667, 0.1667, 0.2474], ["H", 0.8333, 0.5, 0.2474], ["H", 0.0, 0.8333, 0.2474], ["H", 1.0, 0.3333, 0.2474], ["O", 0.053, 0.2192, 0.6817], ["Hf", 0.8575, 0.5322, 0.6951], ["O", 0.133, 0.5686, 0.8005], ["Ca", 0.1182, 0.1275, 0.6411], ["O", 0.3813, 0.8819, 0.8098], ["O", 0.7529, 0.8364, 0.8416], ["Hf", 0.7165, 0.0152, 0.6359], ["Ca", 0.559, 0.9934, 0.9376], ["O", 0.8664, 0.9727, 0.6472], ["Ca", 0.7535, 0.729, 0.642], ["Hf", 0.2169, 0.3956, 0.6991], ["O", 0.2835, 0.2514, 0.7882], ["Ca", 0.854, 0.6726, 0.9364], ["Ca", 0.484, 0.7683, 0.7272], ["O", 0.4724, 0.4746, 0.9619], ["Hf", 0.1586, 0.8494, 0.6956], ["O", 0.3104, 0.7599, 0.7539], ["Ca", 0.0002, 0.8037, 0.8761], ["Hf", 0.4454, 0.5513, 0.8545], ["Ca", 0.2999, 0.2136, 0.8678], ["O", 0.5257, 0.9954, 0.6165], ["O", 0.7296, 0.5769, 0.7207], ["O", 0.5796, 0.6499, 0.6728], ["Ca", 0.6594, 0.6919, 0.8015], ["O", 0.0239, 0.6713, 0.7175], ["Ca", 0.897, 0.7655, 0.7447], ["O", 0.7839, 0.1143, 0.9627], ["O", 0.0912, 0.9496, 0.7244], ["O", 0.4981, 0.5305, 0.6138], ["Hf", 0.1792, 0.6969, 0.9369], ["O", 0.3099, 0.1451, 0.6158], ["Ca", 0.7136, 0.4463, 0.8744], ["O", 0.0239, 0.5112, 0.9598], ["Ca", 0.9438, 0.9688, 0.6909], ["O", 0.1979, 0.7634, 0.6623], ["O", 0.215, 0.2598, 0.7328], ["O", 0.6573, 0.4169, 0.6733], ["O", 0.4986, 0.3221, 0.7298], ["O", 0.6115, 0.9824, 0.875], ["O", 0.4145, 0.5289, 0.7215], ["O", 0.8729, 0.5632, 0.7705], ["O", 0.1613, 0.9987, 0.6701], ["O", 0.9251, 0.1592, 0.7615], ["O", 0.0359, 0.0556, 0.9622], ["O", 0.259, 0.3929, 0.8545], ["Hf", 0.6892, 0.4188, 0.7536], ["Ca", 0.8407, 0.2499, 0.7935], ["Ca", 0.957, 0.9902, 0.8235], ["O", 0.7861, 0.3589, 0.722], ["Hf", 0.5152, 0.3452, 0.9393], ["O", 0.1205, 0.8175, 0.9634], ["Ca", 0.593, 0.916, 0.8304], ["O", 0.3685, 0.3389, 0.6786], ["Ca", 0.4265, 0.6403, 0.6418], ["O", 0.9495, 0.2058, 0.8283], ["O", 0.6382, 0.8236, 0.6155], ["O", 0.3363, 0.895, 0.9241], ["O", 0.1982, 0.7918, 0.8579], ["O", 0.9253, 0.717, 0.6704], ["O", 0.1261, 0.0069, 0.8545], ["O", 0.1113, 0.8986, 0.8017], ["Ca", 0.2951, 0.1526, 0.7064], ["Ca", 0.7086, 0.8499, 0.8859], ["O", 0.8965, 0.8653, 0.9129], ["O", 0.6829, 0.0385, 0.7938], ["Ca", 0.4955, 0.306, 0.8095], ["O", 0.9373, 0.4804, 0.6632], ["O", 0.3045, 0.5048, 0.776], ["O", 0.3611, 0.9846, 0.702], ["O", 0.2469, 0.513, 0.6667], ["Ca", 0.053, 0.5549, 0.8758], ["Hf", 0.0255, 0.6684, 0.6379], ["Ca", 0.7458, 0.3128, 0.643], ["O", 0.6337, 0.2615, 0.7797], ["Ca", 0.3303, 0.9746, 0.64], ["O", 0.6721, 0.3241, 0.9592], ["O", 0.2356, 0.6102, 0.908], ["O", 0.026, 0.6807, 0.9116], ["Hf", 0.3409, 0.6951, 0.7899], ["O", 0.8548, 0.8774, 0.7814], ["O", 0.8516, 0.3605, 0.8897], ["Ca", 0.4703, 0.3496, 0.6365], ["O", 0.8836, 0.1208, 0.9116], ["O", 0.0239, 0.5165, 0.6129], ["Hf", 0.3741, 0.3957, 0.7574], ["O", 0.3802, 0.2294, 0.9111], ["O", 0.8719, 0.6735, 0.6135], ["Ca", 0.0943, 0.0811, 0.7627], ["O", 0.7959, 0.7837, 0.9725], ["Ca", 0.9924, 0.6577, 0.8102], ["Ca", 0.8372, 0.1755, 0.8701], ["Hf", 0.75, 0.9621, 0.7612], ["O", 0.8346, 0.1869, 0.6148], ["O", 0.5506, 0.4574, 0.8457], ["O", 0.6579, 0.4991, 0.9164], ["Hf", 0.5482, 0.4922, 0.6969], ["O", 0.3785, 0.1649, 0.9644], ["O", 0.5722, 0.4846, 0.7763], ["O", 0.6883, 0.1087, 0.6678], ["Ca", 0.055, 0.3771, 0.6438], ["O", 0.4941, 0.669, 0.887], ["O", 0.0885, 0.4302, 0.7205], ["Hf", 0.857, 0.9837, 0.9391], ["O", 0.1656, 0.8232, 0.6122], ["O", 0.6285, 0.0186, 0.7356], ["O", 0.5554, 0.7791, 0.7721], ["Ca", 0.445, 0.6277, 0.9314], ["O", 0.6302, 0.3352, 0.6117], ["O", 0.4505, 0.6691, 0.8242], ["O", 0.795, 0.8962, 0.7257], ["O", 0.3397, 0.6991, 0.9626], ["O", 0.4085, 0.136, 0.8392], ["O", 0.1596, 0.3093, 0.6141], ["Ca", 0.0846, 0.5727, 0.7506], ["Ca", 0.3809, 0.8186, 0.8834], ["Ca", 0.8749, 0.3186, 0.9332], ["O", 0.6427, 0.8534, 0.9354], ["Ca", 0.5869, 0.1435, 0.7055], ["O", 0.8983, 0.6016, 0.8519], ["Ca", 0.2173, 0.0205, 0.9354], ["Ca", 0.9005, 0.2257, 0.7183], ["Hf", 0.2528, 0.947, 0.8308], ["Ca", 0.1645, 0.3662, 0.8121], ["Ca", 0.4965, 0.0195, 0.7717]]}, "definitions": "The barrier for holes is the channel's valence edge less the insulator's, and that for electrons is the insulator's conduction edge less the channel's. By our own rule, the glass's valence edge passes over one filled level for every 20 anions, which in oxides usually puts it 0.2 to 0.7 eV under the highest, and with nitrogen can put it further. Its conduction edge passes over up to as many empty levels that are spread over fewer than ten atoms.", "run_times": ["r²SCAN and HSE06 on the channel's crystal (4 atoms): 11 s on 16 vCPUs (Intel Xeon).", "melt, quench and vibrations of the glass with PET-MAD, 6 runs (108 atoms): 1,125 to 1,952 s each on 4 vCPUs (AMD EPYC, Intel Xeon).", "r²SCAN relaxation of the glass in the DFT code, 6 runs (108 atoms): 258 to 905 s each on 16 vCPUs (Intel Xeon).", "levels of the glass in the DFT code, once with HSE06 and twice with dielectric-dependent PBE0, 6 runs (108 atoms): 561 to 1,091 s each on 16 vCPUs (Intel Xeon).", "melt and quench of the insulator on the channel with PET-MAD, 10 runs (292 atoms): 621 to 1,936 s each on 16 vCPUs (AMD EPYC, Intel Xeon).", "r²SCAN relaxation of the stack in the DFT code, 10 runs (382 atoms): 521 to 1,952 s each on 16 vCPUs (Intel Xeon)."]}